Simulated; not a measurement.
{"formula": "NaHfVSe4", "space_group": "Cm", "property": "Bader charges", "method": {"name": "r²SCAN+rVV10, with Bader's analysis of the density", "program": "our DFT code", "known_error": "In our tests on over 100 crystals, our DFT code's and VASP's mean charges of an element differed by 0.01 e in the median, and by about 0.3 e at most, in perchlorates, where our DFT code's match a calculation with all the electrons."}, "notes": ["Sites are numbered by element in the order of the structure's list, and are given only where an element's atoms differ by 0.05 e or more.", "A Bader charge is not an oxidation state: in a salt it's usually smaller, and in an alloy it also counts how the atoms share the space.", "Our own script averages the atoms' charges, and gives any maximum of the density on a bond between two like atoms of a non-metal or metalloid to those atoms.", "The values leave out spin–orbit coupling.", "The remaining notes are on the crystal's structure and ground state.", "The ground state's two gaps alone don't show whether spin–orbit coupling has inverted the bands.", "r²SCAN+rVV10 can choose the wrong magnetic order, or give one to a crystal that really has none."], "caution": "The crystal's structure or ground state is in some doubt; see the notes after the results.", "structure": {"cell": {"a": 14.484, "b": 3.716, "c": 6.393, "beta": 97.04}, "sites": [["Na", "2a", 0, 0, 0], ["Hf", "2a", 0.2511, 0, 0.4094], ["V", "2a", 0.749, 0, 0.8924], ["Se", "2a", 0.1438, 0, 0.712], ["Se", "2a", 0.3518, 0, 0.0846], ["Se", "2a", 0.6444, 0, 0.1997], ["Se", "2a", 0.8599, 0, 0.599]], "relaxed_in": "r²SCAN+rVV10", "starting_structure": "a calculated one, made by putting other elements into a structure from the Materials Project or the Crystallography Open Database and relaxing it with the learned potential PET-OMat"}, "values": {"mean_charges_e": {"Na": 0.86, "Hf": 2.1, "V": 1.42, "Se": -1.09}, "charges_of_unlike_sites_e": {"Se1": -1.04, "Se2": -1.11, "Se3": -1.15, "Se4": -1.08}, "mean_basin_volumes_Å3": {"Na": 10.0, "Hf": 12.9, "V": 10.8, "Se": 33.6}}, "ground_state": {"method": "r²SCAN+rVV10", "program": "our DFT code", "energy_above_hull_meV_per_atom": 35, "magnetic_order": "antiferromagnetic"}, "notes_on_the_results": {"notes": ["The remaining notes are on the crystal's structure and ground state.", "Calculated moments can open a gap as narrow as this crystal's in one that is really a metal, as r²SCAN's do in TaSe₂, though a real gap may also be wider."]}, "run_times": {"this_property": ["Our DFT code, r²SCAN+rVV10 single point with Bader charges (14 atoms, 120 k-points, spin-polarised): 84 s on 16 vCPUs (Intel Xeon)."]}}